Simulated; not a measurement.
{"formula": "PdAgZn5", "space_group": "Imma", "property": "plasma frequency and Fermi velocity", "method": {"name": "r²SCAN", "program": "The DFT code and BoltzTraP2 26.3.1", "known_error": "In our tests on 28 metals, its plasma frequencies missed the measured ones by 13% in the median and were mostly too high, most of all in the magnets Fe and FeSn, at 1.7 and 2.6 times the measured."}, "notes": ["BoltzTraP2 interpolated the bands from 1166 irreducible k-points. The sums over the Fermi surface are at 300 K, without spin–orbit coupling. The plasma frequency is Drude's, unscreened. All electrons are taken to have one mean free path λ, which isn't calculated. Correlations that make electrons heavier are left out."], "structure": {"cell": {"a": 7.951, "b": 8.018, "c": 6.795}, "sites": [["Pd", "4a", 0, 0, 0], ["Ag", "4e", 0, 0.25, 0.3136], ["Zn", "4e", 0, 0.25, 0.7048], ["Zn", "8g", 0.25, 0.0017, 0.25], ["Zn", "8i", 0.2124, 0.25, 0.9944]], "relaxed_in": "r²SCAN", "starting_structure": "a calculated one from the Alexandria database"}, "values": {"plasma_frequency_eV": 5.78, "rms_fermi_velocity_1e5_m_per_s": 8.41, "resistivity_times_mean_free_path_1e-16_ohm_m2": 13.4, "lowest_plasma_frequency_eV": 5.02, "highest_plasma_frequency_eV": 6.37, "resistivity_times_mean_free_path_along_best_axis_1e-16_ohm_m2": 11.3, "resistivity_times_mean_free_path_along_worst_axis_1e-16_ohm_m2": 16.6}, "ground_state": {"method": "r²SCAN", "program": "dft", "energy_above_hull_meV_per_atom": 58, "magnetic_order": "none"}, "notes_on_the_results": {"notes": ["The plasma frequency is 6.37 eV along a, 5.86 along b and 5.02 along c, with a root mean square of 5.78. On their own k-mesh, these sums have 0.28 states per eV and atom at the Fermi level.", "The resistivity times λ is 11.3 × 10⁻¹⁶ Ω m² along a, 13.3 along b and 16.6 along c, with a harmonic mean of 13.4."]}, "run_times": {"this_property": ["r²SCAN single point with band energies, 7 runs (14 atoms, 6×6×6 k-mesh): from 11 s (bands at 64 k-points) to 62 s (bands at 1,166 k-points) on 16 vCPUs, summing to 3.5 min.", "BoltzTraP2, band interpolation and Boltzmann transport, 4 runs (14 atoms): from 8 s (6 bands, 64 irreducible k-points) to 14 s (7 bands, 1,166 irreducible k-points) on 4 vCPUs (AMD EPYC), summing to 44 s.", "Together these used 59 vCPU-minutes."]}}